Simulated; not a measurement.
{"material": "amorphous SiO₂/largely crystalline HfO₂ with an oxide layer of 50% Mg and 50% Th", "family": "dipole layers between amorphous silica and largely crystalline hafnia", "design": {"dopant": "Th", "codopant": "Mg", "share": 50}, "added_cations_1e14_per_cm2": {"Mg": 3.63, "Th": 3.63}, "method": "Learned potentials made this structure. NEP89 quenched the two films, and PET-MAD relaxed them, and then, with every mass set to 25 u, melted the middle of the stack at 5000 K, held it at 3200 K for 4.5 ps, cooled it to 1400 K in 9 ps and then to 100 K, and relaxed it. r²SCAN at 500 eV (PAW, Γ point, dipole correction) then relaxed it for up to 12 steps, towards 0.12 eV/Å. Atoms tagged 0 stayed where the potentials put them, and those tagged 2 moved as one body. The undoped stacks' and crystalline oxides' values were calculated beforehand in the DFT code, with the same PAW files. A threshold shift is the vacuum step of a blank, which is the same stack with a layer of HfO₂, less this stack's.", "check_against_measurements": "This method missed its check: for six elements, differences between mean shifts were 0.32 V off, where 0.25 was allowed and predicting no change gives 0.44. That supports a large change's direction, and not its size. The other quantities are unchecked. No measured shift was compared for Th.", "limits": "There is no silicon channel, gate metal or fixed charge, and the layer was put at the interface by hand. The potentials have no explicit long-range electrostatics. PET-MAD's energies favour large dipoles more than r²SCAN's do, so it probably exaggerates differences between layers. The slab's free faces can set its gap. The melt's height is fixed by an assumed volume for each oxide, which the added thickness mostly repeats.", "note": "This is one small glass. Its step scatters from glass to glass by 0.6 to 1.2 V, depending on the layer, so only the mean of many is a prediction. A state's shares are as the DFT code divides it among the atoms, and another division would give other shares.", "zero_of_the_shifts": "The blank only adds HfO₂ to HfO₂, which should shift nothing, yet its vacuum step lies 0.26 ± 0.05 V from that of the stack with no layer, for an unknown cause. So the zero of these shifts is unsure by about that much, and those from the blank were mostly more negative than the measured ones.", "threshold_shift_of_all_cells_V": {"mean": -0.279, "standard_error": 0.066, "cells": 128, "mean_from_the_stack_with_no_layer": -0.014}, "r2SCAN": {"vacuum_step_hafnia_less_silica_eV": -1.505, "slab_gap_eV": 4.036, "highest_filled_state_shares": {"Si": 0.0, "O": 0.88, "Hf": 0.01, "Mg": 0.01, "Th": 0.09}, "lowest_empty_state_shares": {"Si": 0.01, "O": 0.46, "Hf": 0.47, "Mg": 0.02, "Th": 0.05}, "threshold_shift_V": -0.347, "largest_force_left_eV_per_angstrom": 0.093, "dopants": {"Mg": {"effective_coordination_number": 3.87, "oxygen_bond_angstrom": 1.99, "share_of_its_oxygens_on_Si": 0.59, "share_of_its_oxygens_on_Hf": 0.53}, "Th": {"effective_coordination_number": 5.33, "oxygen_bond_angstrom": 2.339, "share_of_its_oxygens_on_Si": 0.48, "share_of_its_oxygens_on_Hf": 0.6}}, "Si_O_Si_bridges": 38, "oxygens_on_one_Si": 19, "O_O_bonds": 0}, "structure_from_the_learned_potentials": {"cell_angstrom": [10.5, 10.5, 29.0], "elements": "Si Si Si O O O O O Si O O O O O O O O O Si O Si O O O Si O O O O O Si O Si O O Si Si O Si Si Si O O O Si O O O Si O O Si O Si Si O O O O O O O O Si O O O Si Si O Si Si Hf O O Hf Hf O Hf O O O O O O Hf O Hf O Hf Hf O O Hf Hf O O O O Hf O O Hf O O O O Hf Hf Hf O Hf O O O O O Hf O O O O O Hf O Hf Hf O Hf O O O Hf O Hf O O O O O Hf O O O Mg O Th Th Th O O O Mg Mg O O O O O Mg Th O O O", "tags": "10100011001001011011010010101011010110001111011001101101000110010101100012212221222112122222121212221112112111221111212111212122111122222121112111111111111111111111", "positions_angstrom": [[6.237, 8.343, 11.215], [5.356, 6.507, 5.987], [5.58, 1.562, 9.306], [4.18, 5.397, 5.826], [1.628, 4.806, 5.754], [1.114, 8.47, 7.921], [4.264, 4.977, 10.137], [7.241, 7.166, 11.367], [8.049, 5.33, 6.199], [6.78, 2.412, 8.652], [0.926, 2.041, 13.478], [6.089, 2.103, 6.135], [2.906, 4.525, 8.05], [2.562, 3.442, 11.422], [0.042, 10.028, 6.122], [7.333, 3.673, 13.844], [5.07, 8.683, 14.898], [6.75, 5.894, 5.393], [3.024, 5.565, 9.268], [5.993, 1.206, 14.102], [1.043, 8.726, 6.329], [5.406, 8.192, 9.88], [2.514, 9.02, 5.769], [9.442, 9.755, 8.455], [0.157, 1.838, 9.637], [4.476, 9.098, 7.673], [0.916, 6.553, 17.725], [7.927, 3.803, 6.707], [0.319, 10.169, 12.863], [8.487, 1.21, 6.904], [1.219, 4.236, 10.981], [1.082, 1.175, 10.815], [0.017, 8.71, 9.079], [7.572, 1.795, 11.998], [3.513, 2.834, 6.113], [1.396, 0.88, 12.389], [7.321, 2.049, 13.582], [0.571, 7.324, 5.668], [4.574, 1.642, 6.486], [4.758, 7.742, 8.507], [4.156, 3.656, 11.12], [9.102, 1.495, 9.964], [4.725, 2.294, 10.434], [5.69, 9.274, 12.294], [0.358, 5.767, 6.107], [0.47, 3.4, 9.808], [0.518, 9.134, 10.542], [5.62, 6.753, 7.569], [9.351, 6.058, 8.633], [1.716, 5.609, 10.235], [8.959, 5.206, 9.979], [4.083, 9.208, 6.092], [6.54, 0.393, 10.026], [3.48, 5.041, 16.198], [9.804, 0.37, 7.326], [9.622, 7.444, 9.376], [4.896, 7.964, 5.368], [0.142, 5.61, 7.728], [4.504, 1.344, 8.091], [8.479, 1.29, 14.461], [8.196, 6.59, 18.0], [0.369, 1.413, 8.031], [4.37, 0.25, 5.668], [6.453, 7.745, 14.858], [9.456, 5.36, 5.372], [9.802, 7.687, 12.449], [3.315, 7.041, 8.673], [10.02, 9.161, 11.852], [7.954, 0.753, 10.83], [8.207, 6.273, 7.519], [3.06, 4.377, 6.427], [7.349, 2.369, 7.115], [6.59, 7.855, 18.349], [9.948, 5.198, 23.576], [6.451, 8.005, 23.632], [8.286, 10.329, 19.526], [1.201, 9.156, 23.2], [9.95, 10.448, 23.577], [8.199, 3.905, 23.205], [2.157, 4.502, 15.366], [1.2, 7.686, 21.81], [1.198, 5.162, 21.618], [2.948, 5.198, 23.572], [2.868, 6.158, 20.007], [8.254, 1.117, 17.908], [2.95, 1.322, 22.102], [6.751, 6.382, 13.983], [8.202, 9.155, 23.205], [6.447, 2.755, 23.632], [6.449, 1.319, 22.107], [1.199, 3.906, 23.2], [8.197, 2.434, 21.818], [8.339, 3.154, 19.448], [2.95, 6.572, 22.102], [8.19, 5.112, 19.462], [4.708, 10.411, 21.619], [6.456, 9.2, 19.813], [2.951, 8.008, 23.627], [4.705, 5.162, 21.62], [4.7, 3.906, 23.202], [10.401, 8.637, 16.292], [3.446, 4.55, 17.823], [1.324, 10.362, 19.467], [8.2, 7.685, 21.816], [10.155, 9.072, 19.478], [2.424, 9.101, 15.735], [8.199, 5.159, 21.622], [3.986, 8.46, 16.688], [9.826, 7.835, 17.952], [0.537, 3.739, 14.537], [4.702, 7.686, 21.814], [9.947, 1.32, 22.105], [2.676, 1.609, 16.163], [9.948, 6.139, 19.936], [3.198, 6.653, 16.113], [4.651, 7.173, 18.302], [8.199, 10.41, 21.622], [6.63, 2.488, 18.394], [6.449, 5.196, 23.579], [9.974, 1.12, 19.978], [6.276, 4.466, 18.496], [1.154, 3.417, 18.796], [1.198, 10.411, 21.618], [9.937, 2.493, 18.14], [9.953, 8.008, 23.628], [4.706, 0.0, 19.365], [4.703, 9.156, 23.203], [1.197, 2.435, 21.811], [1.204, 5.334, 19.285], [8.131, 9.126, 17.812], [6.56, 1.136, 19.979], [6.501, 6.412, 19.978], [6.451, 6.57, 22.106], [4.7, 2.436, 21.813], [9.949, 6.571, 22.104], [6.45, 10.446, 23.581], [2.951, 10.448, 23.571], [0.326, 4.526, 12.313], [2.948, 2.758, 23.626], [7.642, 8.823, 14.753], [4.659, 5.524, 19.331], [2.911, 1.1, 19.977], [9.95, 2.758, 23.629], [3.022, 9.436, 18.598], [5.603, 4.749, 13.839], [8.558, 9.828, 11.387], [1.134, 0.45, 15.532], [8.769, 5.772, 12.175], [7.219, 0.162, 15.869], [7.005, 2.728, 16.46], [0.758, 0.805, 17.838], [2.839, 0.408, 12.846], [2.887, 2.432, 17.93], [4.638, 10.498, 13.3], [4.92, 4.686, 15.608], [4.766, 1.717, 18.267], [4.948, 3.909, 12.419], [10.4, 2.611, 16.059], [6.396, 7.093, 16.364], [1.366, 7.387, 15.928], [7.698, 4.824, 16.01], [9.561, 5.112, 14.62], [5.486, 9.637, 17.484], [9.236, 4.414, 17.638]]}, "structure_after_r2SCAN": {"cell_angstrom": [10.5, 10.5, 29.0], "elements": "Si Si Si O O O O O Si O O O O O O O O O Si O Si O O O Si O O O O O Si O Si O O Si Si O Si Si Si O O O Si O O O Si O O Si O Si Si O O O O O O O O Si O O O Si Si O Si Si Hf O O Hf Hf O Hf O O O O O O Hf O Hf O Hf Hf O O Hf Hf O O O O Hf O O Hf O O O O Hf Hf Hf O Hf O O O O O Hf O O O O O Hf O Hf Hf O Hf O O O Hf O Hf O O O O O Hf O O O Mg O Th Th Th O O O Mg Mg O O O O O Mg Th O O O", "tags": "10100011001001011011010010101011010110001111011001101101000110010101100012212221222112122222121212221112112111221111212111212122111122222121112111111111111111111111", "positions_angstrom": [[6.276, 8.412, 11.157], [5.356, 6.507, 5.987], [5.589, 1.551, 9.302], [4.18, 5.397, 5.826], [1.628, 4.806, 5.754], [1.114, 8.47, 7.921], [4.299, 4.978, 10.123], [7.338, 7.285, 11.235], [8.049, 5.33, 6.199], [6.78, 2.412, 8.652], [1.051, 2.166, 13.392], [6.089, 2.103, 6.135], [2.906, 4.525, 8.05], [2.563, 3.415, 11.309], [0.042, 10.028, 6.122], [7.34, 3.92, 13.614], [5.292, 9.081, 14.792], [6.75, 5.894, 5.393], [3.052, 5.566, 9.259], [6.079, 1.383, 14.017], [1.043, 8.726, 6.329], [5.35, 8.19, 9.9], [2.514, 9.02, 5.769], [9.442, 9.755, 8.455], [0.188, 1.849, 9.618], [4.476, 9.098, 7.673], [1.168, 6.723, 17.552], [7.927, 3.803, 6.707], [0.374, 10.277, 12.839], [8.487, 1.21, 6.904], [1.239, 4.251, 10.918], [1.159, 1.193, 10.761], [0.017, 8.71, 9.079], [7.507, 1.947, 11.837], [3.513, 2.834, 6.113], [1.472, 0.957, 12.342], [7.326, 2.28, 13.414], [0.571, 7.324, 5.668], [4.574, 1.642, 6.486], [4.758, 7.742, 8.507], [4.162, 3.656, 11.104], [9.139, 1.507, 9.94], [4.78, 2.297, 10.454], [5.747, 9.332, 12.258], [0.358, 5.767, 6.107], [0.455, 3.419, 9.776], [0.514, 9.179, 10.528], [5.62, 6.753, 7.569], [9.351, 6.058, 8.633], [1.737, 5.632, 10.21], [8.957, 5.181, 9.948], [4.083, 9.208, 6.092], [6.574, 0.366, 9.978], [3.649, 5.233, 16.067], [9.804, 0.37, 7.326], [9.652, 7.427, 9.4], [4.896, 7.964, 5.368], [0.142, 5.61, 7.728], [4.504, 1.344, 8.091], [8.563, 1.605, 14.247], [8.406, 6.769, 17.761], [0.369, 1.413, 8.031], [4.37, 0.25, 5.668], [6.596, 8.032, 14.712], [9.456, 5.36, 5.372], [9.862, 7.784, 12.469], [3.315, 7.041, 8.673], [10.052, 9.256, 11.865], [7.966, 0.807, 10.794], [8.207, 6.273, 7.519], [3.06, 4.377, 6.427], [7.349, 2.369, 7.115], [6.843, 8.064, 18.223], [10.221, 5.361, 23.422], [6.724, 8.168, 23.477], [8.561, 10.511, 19.367], [1.474, 9.319, 23.046], [10.223, 10.611, 23.423], [8.472, 4.068, 23.05], [2.286, 4.751, 15.251], [1.473, 7.849, 21.655], [1.471, 5.325, 21.464], [3.222, 5.361, 23.417], [3.131, 6.34, 19.87], [8.491, 1.313, 17.749], [3.223, 1.486, 21.947], [6.774, 6.635, 13.863], [8.475, 9.318, 23.05], [6.72, 2.918, 23.478], [6.722, 1.482, 21.952], [1.472, 4.069, 23.045], [8.47, 2.598, 21.664], [8.588, 3.353, 19.331], [3.224, 6.735, 21.947], [8.45, 5.306, 19.278], [4.981, 10.574, 21.465], [6.742, 9.377, 19.702], [3.224, 8.171, 23.473], [4.978, 5.326, 21.466], [4.973, 4.069, 23.048], [10.671, 8.817, 16.132], [3.626, 4.775, 17.699], [1.592, 10.523, 19.314], [8.473, 7.848, 21.661], [10.438, 9.237, 19.291], [2.711, 9.277, 15.619], [8.472, 5.322, 21.467], [4.271, 8.656, 16.61], [10.064, 8.001, 17.763], [0.677, 3.894, 14.417], [4.975, 7.85, 21.659], [10.22, 1.483, 21.95], [2.967, 1.797, 16.021], [10.206, 6.319, 19.746], [3.478, 6.857, 15.972], [4.892, 7.39, 18.241], [8.472, 10.573, 21.468], [6.885, 2.686, 18.263], [6.722, 5.359, 23.424], [10.228, 1.292, 19.823], [6.516, 4.661, 18.314], [1.369, 3.616, 18.652], [1.471, 10.574, 21.463], [10.181, 2.676, 17.989], [10.226, 8.171, 23.473], [4.974, 0.214, 19.234], [4.976, 9.319, 23.048], [1.47, 2.598, 21.656], [1.486, 5.526, 19.116], [8.394, 9.31, 17.676], [6.831, 1.318, 19.832], [6.778, 6.584, 19.823], [6.724, 6.733, 21.951], [4.973, 2.6, 21.658], [10.222, 6.734, 21.949], [6.723, 10.609, 23.426], [3.224, 10.612, 23.416], [0.384, 4.596, 12.258], [3.221, 2.921, 23.471], [7.869, 9.009, 14.642], [4.916, 5.717, 19.191], [3.166, 1.274, 19.837], [10.223, 2.921, 23.475], [3.288, 9.613, 18.46], [5.62, 5.003, 13.668], [8.591, 9.939, 11.442], [1.422, 0.61, 15.416], [8.833, 5.865, 12.101], [7.434, 0.4, 15.708], [7.155, 2.897, 16.308], [1.031, 0.992, 17.703], [2.882, 0.449, 12.885], [3.136, 2.622, 17.775], [4.718, 10.546, 13.357], [5.087, 4.842, 15.488], [5.009, 1.964, 18.193], [4.822, 3.944, 12.472], [10.638, 2.738, 15.938], [6.412, 7.425, 16.237], [1.656, 7.583, 15.773], [7.765, 4.996, 15.861], [9.62, 5.189, 14.512], [5.75, 9.897, 17.399], [9.369, 4.546, 17.431]]}, "run_times": ["melt and quench of 2 cells with the learned potential PET-MAD, 64 runs (164 atoms): 2,047 to 6,307 s each on 4 vCPUs (AMD EPYC, Intel Xeon).", "r²SCAN relaxation, 128 runs (164 atoms): 174 to 1,179 s each on 16 vCPUs (AMD EPYC, Intel Xeon).", "HSE06 single point, 4 runs (164 atoms): 700 to 747 s each on 16 vCPUs (AMD EPYC)."]}